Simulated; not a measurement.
{"formula": "RbCa2CeCl8", "space_group": "P2/m", "property": "magnetic ground state among collinear orders", "method": {"name": "r²SCAN+U (U = 1 eV on Ce)", "program": "dft", "known_error": "On oxides and halides of Ce and uranium we have tested it on only two measured magnets, which are too few to give its error."}, "notes": ["The moments are spins alone, and a site's is that within a sphere whose radius is about 0.4 of its atom's shortest bond.", "The electrons with a U may settle in several states, and this is the lowest that a search found in this cell. The moment on Ce is the spin alone, without the orbital moment, which opposes the spin and is usually larger.", "In our tests on UO₂, CeO₂ and CeF₃, the gap in r²SCAN+U was about 1 to 3 eV too narrow (against the measured gaps in Chen and Kaltsoyannis, J. Phys. Chem. C 126, 11426, 2022; Lukens et al., Chemical Science, 2023; and Itoh et al., Journal of Luminescence, 2009)."], "caution": "Some of these results are doubtful; see the notes after them.", "structure": {"cell": {"a": 6.475, "b": 8.728, "c": 6.706, "beta": 90.43}, "sites": [["Rb", "1a", 0, 0, 0], ["Ca", "2l", 0.5, 0.2447, 0.5], ["Ce", "1b", 0, 0.5, 0], ["Cl", "2m", 0.2759, 0, 0.6229], ["Cl", "2n", 0.2688, 0.5, 0.6642], ["Cl", "4o", 0.2527, 0.2826, 0.1699]], "relaxed_in": "r²SCAN+U (U = 1 eV on Ce)", "starting_structure": "a calculated one from the Alexandria database"}, "values": {"magnetic_order": "ferromagnetic", "kind_of_order_is_decided_in_this_method": false, "net_moment_μB_per_formula_unit": 1.0, "magnetisation_T": 0.031, "site_moments_μB": {"Ce": 0.99}}, "ground_state": {"method": "r²SCAN+U", "program": "dft", "energy_above_hull_meV_per_atom": 68}, "notes_on_the_results": {"notes": ["The lowest orders that were compared lie within 1 meV per magnetic atom of each other, so in this method the crystal would order only below about 10 K, if at all, unless other pairs of spins couple more strongly.", "The magnetic order is undecided, since the lowest states are too close to rank with confidence. One of them has opposed spins and no net moment, and the values are for another.", "This is the lowest state found from nine collinear starts. With the full k-points, and relaxed only where that promised a gain, the best other state, in which the share of Ce–Ce pairs that are opposed is all at 6.47 Å, all at 6.71 Å and all at 8.73 Å, lies within 0.1 meV per Ce of it."]}}